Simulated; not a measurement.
{"formula": "Ti3NiAl2O", "space_group": "Fd-3m", "property": "vacancy", "of": {"defect": "O vacancy", "charge": 0}, "method": {"name": "r²SCAN supercell, relaxed in a fixed cell", "program": "dft", "known_error": "In 25 pure metals the vacancy's energy was 0.3 eV from the measured one on average and up to 1.1 eV off, and O's in twelve oxides 0.8 eV and up to 1.9; no alloy or metallic compound was checked, and of magnetic compounds only two oxides, whose O vacancies were 0.3 and 0.9 eV too high."}, "notes": ["It is in a supercell of 56 atoms that repeats every 8.0 Å.", "In the compound the chemical potential of O is at most its element's, and wherever it is lower, the vacancy costs less by as much."], "caution": "Some of these results are doubtful; see the notes after them.", "structure": {"origin_choice": 2, "cell": {"a": 11.32}, "sites": [["Ti", "48f", 0.4395, 0.125, 0.125], ["Ni", "16c", 0, 0, 0], ["Al", "32e", 0.2076, 0.2076, 0.2076], ["O", "16d", 0.5, 0.5, 0.5]], "relaxed_in": "r²SCAN", "starting_structure": "a measured one from the Crystallography Open Database"}, "values": {"formation_energy_with_its_atom_put_in_its_element_eV": 5.95, "the_same_with_no_atom_moved_eV": 6.18, "element_as": "O₂ molecules", "change_of_net_moment_muB": 0.0}, "ground_state": {"method": "r²SCAN", "program": "dft", "energy_above_hull_meV_per_atom": 0, "magnetic_order": "none"}, "notes_on_the_results": {"notes": ["Relaxing moves the nearest atoms: 6 Ti by 0.04 Å outwards.", "A learned potential (PET-OMat) finds the crystal itself ready to distort, which may be its own error, so DFT started from the undistorted crystal. Other minima weren't looked for, and one may be lower."]}, "run_times": {"this_property": ["The learned potential PET-OMat, relaxations of a supercell with a vacancy (55 atoms, 1 defect position): 69 s on 16 vCPUs (AMD EPYC).", "r²SCAN relaxation in a fixed cell, 2 runs (25 k-points): 25 s (56 atoms, 4 steps) and 28 s (55 atoms, 5 steps) on 16 vCPUs (AMD EPYC).", "r²SCAN single point, 5 runs: from 15 s (55 atoms, 25 k-points) to 92 s (28 atoms, 392 k-points) on 16 vCPUs (AMD EPYC), summing to 4.3 min.", "r²SCAN single point (28 atoms, 50 k-points): 17 s on 4 vCPUs (AMD EPYC).", "Together these used 1.7 vCPU-hours.", "Its runs, timed or not, include those on the perfect crystal, but not any shared ones behind its element's energy."]}}